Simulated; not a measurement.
{"formula": "YCoSn3", "space_group": "I4mm", "property": "plasma frequency and Fermi velocity", "method": {"name": "r²SCAN", "program": "The DFT code and BoltzTraP2 26.3.1", "known_error": "In our tests on 28 metals, its plasma frequencies missed the measured ones by 13% in the median and were mostly too high, most of all in the magnets Fe and FeSn, at 1.7 and 2.6 times the measured."}, "notes": ["BoltzTraP2 interpolated the bands from 180 irreducible k-points. The sums over the Fermi surface are at 300 K, without spin–orbit coupling. The plasma frequency is Drude's, unscreened. All electrons are taken to have one mean free path λ, which isn't calculated. Correlations that make electrons heavier are left out.", "The remaining notes are on the crystal's structure and ground state.", "r²SCAN puts the magnetic metals Cr, Fe and Co too low in energy beside many of their compounds, so one that has been made can seem unstable, most of all where that element is among its competing phases. r²SCAN puts grey tin, the reference for Sn, about 0.1 eV per atom too far below white tin, the metal (against the real difference in Mehl et al., arXiv:2010.07168). So a metal's formation energy can be about 0.1 eV too high for each Sn atom, as our fit to measured intermetallics also finds, with a wide scatter. That changes its energy above the hull only where elemental Sn is a competing phase."], "values": {"plasma_frequency_eV": 2.99, "rms_fermi_velocity_1e5_m_per_s": 4.82, "resistivity_times_mean_free_path_1e-16_ohm_m2": 29.0, "lowest_plasma_frequency_eV": 2.67, "highest_plasma_frequency_eV": 3.14, "resistivity_times_mean_free_path_along_best_axis_1e-16_ohm_m2": 28.7, "resistivity_times_mean_free_path_along_worst_axis_1e-16_ohm_m2": 29.6}, "structure": {"cell": {"a": 4.636, "c": 10.646}, "sites": [["Y", "2a", 0, 0, 0], ["Co", "2a", 0, 0, 0.3112], ["Sn", "2a", 0, 0, 0.5368], ["Sn", "4b", 0, 0.5, 0.2317]], "relaxed_in": "r²SCAN", "starting_structure": "a guess, made by putting other elements into a known structure and scaling its cell"}, "ground_state": {"method": "r²SCAN", "program": "dft", "energy_above_hull_meV_per_atom": 133, "magnetic_order": "none"}, "notes_on_the_results": {"notes": ["The plasma frequency is 3.14 eV in the ab plane and 2.67 along c, with a root mean square of 2.99. On their own k-mesh, these sums have 0.34 states per eV and atom at the Fermi level.", "The resistivity times λ is 28.7 × 10⁻¹⁶ Ω m² in the ab plane and 29.6 along c, with a harmonic mean of 29.0."]}, "run_times": {"this_property": ["r²SCAN single point with band energies, 3 runs (5 atoms, 400 k-points): from 14 s (bands at 66 k-points) to 34 s (bands at 320 k-points) on 4 vCPUs (AMD EPYC), summing to 66 s.", "BoltzTraP2, band interpolation and Boltzmann transport, 2 runs (5 atoms, 4 bands): 6 s (66 irreducible k-points) and 7 s (180 irreducible k-points) on 4 vCPUs (AMD EPYC).", "Together these used 5.3 vCPU-minutes."]}}